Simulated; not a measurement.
{"formula": "CaRh3O4", "space_group": "Pm-3n", "property": "orbital make-up of the electronic states", "method": {"name": "r²SCAN, with Löwdin's projections of the states", "program": "our DFT code", "known_error": "In our tests on 61 crystals, our DFT code and VASP agreed within 0.05 eV on a centre and 1 point on a share nine times in ten, but another choice of orbitals often changes a share by 10 to 60% of itself, and typically moves a centre by 0.1 eV, or by 0.3 for an early metal's d and 0.7 for a metal's p."}, "notes": ["Our DFT code projects the states on free atoms' orbitals, made orthogonal by Löwdin's method, and our own script averages over energy, so counts and shares are approximate.", "A shell's centre is the mean energy of the middle 80% of its filled states, over all its element's atoms, and its marks are the means around their 10% and 90% points. Its count includes its share of the bonds, so a formally empty shell has one too.", "What a shell has below the lowest energy that is counted, as in the 2s bands of N, O and F, is left out, so its count can be short.", "Energies are from the Fermi level, and states are counted down to −12 eV. A shell may have gaps between its marks, so its centre is a mean and needn't be a level. Weight in a distant band can pull a mark far out, and the centre too.", "Densities of states are of both spins, and are converged to about 5%, except beside narrow peaks and in dips. Those at the Fermi level are averaged over about 0.1 eV, so beside a steep edge they take in its tail.", "The rest of the states lies in shells that aren't named, such as most elements' outer s, or in no orbital, as between the atoms. Most metals' empty p shells aren't projected on, so their neighbours' counts and shares take in part of that weight.", "The empty d shell of Ca is projected on for the shares, and not for the counts.", "The d shell of Ca is wide enough to take in part of the neighbours' states, so its weight at the Fermi level can be too high.", "The remaining notes are on the crystal's structure and ground state.", "Without a U, r²SCAN can turn an insulating oxide or halide with moments into a metal.", "r²SCAN can give a metal moments that are too large, or that the real one lacks, and can choose the wrong order."], "caution": "The crystal's structure or ground state is in some doubt; see the notes after the results.", "values": {"filled_shells": {"Rh 4d": {"electrons_per_atom": 7.6, "centre_eV": -2.3, "lower_mark_eV": -6.4, "upper_mark_eV": -0.4}, "O 2p": {"electrons_per_atom": 5.0, "centre_eV": -5.1, "lower_mark_eV": -7.1, "upper_mark_eV": -1.6}}, "states_at_the_fermi_level_per_eV_per_atom": 0.52, "mean_states_per_eV_per_atom_in_ranges_from_the_fermi_level": {"−1.5 to 0 eV": 0.97, "−0.3 to 0 eV": 0.9, "0 to 0.3 eV": 0.4, "0 to 1.5 eV": 0.25}, "shares_at_the_fermi_level_percent": {"Rh 4d": 70, "O 2p": 24, "Ca 3d": 1, "the rest": 5}, "states_at_the_fermi_level_per_eV_per_atom_of_its_element": {"Ca 3d": 0.04, "Rh 4d": 0.96, "O 2p": 0.25}}, "structure": {"cell": {"a": 5.685}, "sites": [["Ca", "2a", 0, 0, 0], ["Rh", "6c", 0.25, 0, 0.5], ["O", "8e", 0.25, 0.25, 0.25]], "relaxed_in": "r²SCAN", "starting_structure": "a calculated one from the Alexandria database"}, "ground_state": {"method": "r²SCAN", "program": "our DFT code", "energy_above_hull_meV_per_atom": 39, "magnetic_order": "ferromagnetic", "kind_of_order_is_decided_in_this_method": false}, "notes_on_the_results": {"notes": ["Within 1.5 eV of the Fermi level the density of states, per eV and atom and averaged over about 0.1 eV, is highest (1.52) at −0.40 eV. It stays above half of that from −0.97 to −0.08 eV. Within 1.5 eV of the Fermi level it is lowest (0.12) at the upper end of that range.", "The remaining notes are on the crystal's structure and ground state.", "The magnetic order is undecided, since a rougher run with opposed spins, which are slight within the atomic spheres, ended near or below parallel spins and wasn't followed up."]}, "run_times": {"this_property": ["Our DFT code, r²SCAN single point with density of states, 4 runs (16 atoms, 12×12×12 k-mesh for the density of states, spin-polarised): from 23 s (6×6×6 k-mesh) to 44 s (10×10×10 k-mesh) on 16 vCPUs (AMD EPYC), summing to 2.4 min.", "Of these, the runs added for the analysis of the shells (methods run: r²SCAN) used 18 vCPU-minutes.", "Of these, the runs added for the analysis of the Fermi level (methods run: r²SCAN) used 21 vCPU-minutes.", "A calculation may also rest on runs that weren't added for it."]}}